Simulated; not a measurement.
{"material": "amorphous SiO₂/largely crystalline HfO₂ with an oxide layer of 75% V and 25% Sn", "family": "dipole layers between amorphous silica and largely crystalline hafnia", "design": {"dopant": "Sn", "codopant": "V", "share": 75}, "added_cations_1e14_per_cm2": {"Sn": 1.81, "V": 5.44}, "method": "Learned potentials made this structure. NEP89 quenched the two films, and PET-MAD relaxed them, and then, with every mass set to 25 u, melted the middle of the stack at 5000 K, held it at 3200 K for 4.5 ps, cooled it to 1400 K in 9 ps and then to 100 K, and relaxed it. r²SCAN at 500 eV (PAW, Γ point, dipole correction) then relaxed it for up to 12 steps, towards 0.12 eV/Å. Atoms tagged 0 stayed where the potentials put them, and those tagged 2 moved as one body. The undoped stacks' and crystalline oxides' values were calculated beforehand in the DFT code, with the same PAW files. A threshold shift is the vacuum step of a blank, which is the same stack with a layer of HfO₂, less this stack's.", "check_against_measurements": "This method missed its check: for six elements, differences between mean shifts were 0.32 V off, where 0.25 was allowed and predicting no change gives 0.44. That supports a large change's direction, and not its size. The other quantities are unchecked. No measured shift was compared for Sn. No measured shift was compared for V.", "limits": "There is no silicon channel, gate metal or fixed charge, and the layer was put at the interface by hand. The potentials have no explicit long-range electrostatics. PET-MAD's energies favour large dipoles more than r²SCAN's do, so it probably exaggerates differences between layers. The slab's free faces can set its gap. The melt's height is fixed by an assumed volume for each oxide, which the added thickness mostly repeats.", "note": "This is one small glass. Its step scatters from glass to glass by 0.6 to 1.2 V, depending on the layer, so only the mean of many is a prediction. A state's shares are as the DFT code divides it among the atoms, and another division would give other shares.", "zero_of_the_shifts": "The blank only adds HfO₂ to HfO₂, which should shift nothing, yet its vacuum step lies 0.26 ± 0.05 V from that of the stack with no layer, for an unknown cause. So the zero of these shifts is unsure by about that much, and those from the blank were mostly more negative than the measured ones. This layer's mean shift is negative from the blank and positive from the stack with no layer, so the calculation doesn't show which way it moves a threshold.", "threshold_shift_of_all_cells_V": {"mean": -0.144, "standard_error": 0.078, "cells": 119, "mean_from_the_stack_with_no_layer": 0.134}, "r2SCAN": {"vacuum_step_hafnia_less_silica_eV": -1.611, "slab_gap_eV": 2.703, "highest_filled_state_shares": {"O": 0.95, "Si": 0.0, "Hf": 0.05, "V": 0.0, "Sn": 0.0}, "lowest_empty_state_shares": {"O": 0.27, "Si": 0.01, "Hf": 0.01, "V": 0.7, "Sn": 0.01}, "threshold_shift_V": 0.246, "largest_force_left_eV_per_angstrom": 0.101, "dopants": {"Sn": {"effective_coordination_number": 5.8, "oxygen_bond_angstrom": 2.062, "share_of_its_oxygens_on_Si": 0.0, "share_of_its_oxygens_on_Hf": 0.64}, "V": {"effective_coordination_number": 3.73, "oxygen_bond_angstrom": 1.703, "share_of_its_oxygens_on_Si": 0.27, "share_of_its_oxygens_on_Hf": 0.32}}, "Si_O_Si_bridges": 45, "oxygens_on_one_Si": 6, "O_O_bonds": 0}, "structure_from_the_learned_potentials": {"cell_angstrom": [10.5, 10.5, 30.0], "elements": "O O O O O Si Si O Si Si Si Si O O O O O O Si O O O Si O Si Si O Si Si O O O O O O Si O O O O Si O O O O Si Si Si O O O Si Si Si O O O O O O O Si O O O Si O O Si Si O O Hf O O O Hf Hf O O O O Hf O O Hf O O Hf O Hf O O O Hf O O O O O Hf Hf O O O O O O O Hf O O O O O O O Hf Hf Hf Hf O O O O O Hf O O Hf Hf O O Hf Hf O O Hf Hf O Hf Hf O O O O O O O V V O V O Sn O O V O O O O O Sn V V O O O O O", "tags": "000111011101001011000011101100111010001100010100101011000010011110001111122112112121112111222211122221122222211211121122211122222212112112111221111111111111111111111111111", "positions_angstrom": [[0.65, 7.372, 8.716], [7.923, 1.244, 8.945], [8.606, 9.774, 5.932], [0.177, 1.988, 13.884], [3.14, 0.046, 10.728], [8.045, 6.675, 10.053], [7.054, 9.508, 6.374], [6.915, 6.582, 11.223], [7.988, 2.851, 9.347], [5.997, 5.965, 12.425], [3.577, 5.791, 7.307], [3.348, 9.52, 13.408], [9.646, 9.429, 8.24], [1.666, 3.479, 5.38], [8.899, 8.041, 10.221], [0.365, 2.667, 7.478], [10.314, 4.842, 12.514], [2.377, 6.31, 11.028], [6.63, 6.561, 7.11], [2.725, 1.775, 7.001], [2.504, 6.864, 6.708], [7.392, 6.573, 8.554], [0.726, 0.638, 13.136], [0.887, 1.049, 11.575], [5.284, 3.413, 11.075], [6.426, 0.661, 8.682], [5.631, 0.263, 10.032], [10.098, 4.41, 10.925], [10.016, 9.482, 6.671], [9.395, 3.806, 5.607], [9.178, 3.113, 10.452], [9.203, 5.563, 10.23], [4.667, 10.068, 12.617], [0.58, 0.2, 6.488], [7.671, 0.546, 12.535], [1.262, 1.297, 7.491], [8.175, 3.65, 7.92], [7.003, 2.709, 5.681], [6.485, 3.241, 9.96], [3.862, 4.06, 10.59], [0.353, 3.848, 6.331], [1.536, 0.612, 8.92], [5.041, 6.431, 7.399], [4.82, 2.006, 11.708], [3.737, 4.37, 6.561], [2.925, 6.751, 12.462], [5.783, 1.675, 5.99], [3.136, 2.977, 5.996], [5.896, 4.371, 12.218], [4.432, 2.27, 5.263], [8.518, 1.385, 19.16], [7.929, 3.869, 6.334], [2.552, 4.944, 10.195], [1.568, 0.124, 10.432], [6.676, 9.743, 7.947], [6.801, 7.912, 6.205], [5.627, 1.62, 7.625], [6.175, 0.134, 5.548], [2.574, 8.307, 12.682], [0.434, 5.36, 6.948], [0.163, 8.031, 6.255], [10.233, 8.511, 9.437], [0.727, 9.246, 10.47], [4.526, 6.618, 12.442], [3.392, 6.509, 21.077], [0.928, 6.899, 7.161], [2.892, 5.455, 8.738], [7.207, 5.324, 6.223], [4.607, 0.475, 11.258], [0.578, 5.503, 13.841], [1.107, 4.187, 10.313], [2.156, 5.791, 13.518], [10.258, 2.641, 19.403], [1.574, 0.121, 22.724], [10.319, 8.226, 24.734], [6.81, 9.211, 20.878], [6.752, 7.924, 19.321], [3.322, 1.538, 23.208], [7.905, 9.53, 18.589], [3.657, 10.297, 16.96], [6.823, 0.168, 24.679], [10.054, 10.07, 13.453], [10.32, 6.786, 23.211], [1.241, 9.099, 15.821], [2.215, 0.167, 13.65], [8.587, 5.262, 20.602], [5.07, 7.901, 22.92], [9.536, 2.442, 16.478], [1.585, 10.379, 20.597], [6.889, 1.244, 21.103], [5.071, 9.374, 24.309], [8.582, 5.372, 22.725], [3.321, 0.168, 24.68], [8.568, 7.898, 22.923], [8.442, 0.507, 17.141], [6.831, 4.048, 20.923], [10.39, 1.267, 20.966], [6.817, 8.227, 24.737], [5.071, 2.652, 22.917], [6.822, 5.417, 24.68], [5.071, 4.124, 24.308], [3.352, 2.542, 19.248], [3.978, 8.839, 14.756], [10.324, 5.417, 24.684], [3.321, 5.419, 24.682], [3.322, 8.228, 24.735], [8.582, 0.121, 22.725], [1.573, 5.371, 22.725], [10.323, 0.166, 24.682], [1.608, 5.055, 20.619], [10.476, 7.307, 17.265], [8.571, 2.65, 22.922], [3.457, 4.02, 20.639], [10.21, 9.227, 20.524], [3.238, 1.264, 21.081], [1.57, 7.899, 22.924], [8.575, 6.852, 19.213], [3.37, 7.748, 19.388], [3.32, 6.789, 23.209], [6.819, 6.788, 23.211], [1.571, 9.374, 24.31], [5.008, 9.091, 19.02], [5.122, 6.606, 19.121], [1.654, 9.036, 18.851], [5.076, 0.125, 22.724], [10.323, 2.977, 24.732], [8.572, 9.372, 24.31], [6.819, 2.978, 24.733], [1.574, 2.649, 22.92], [1.574, 4.123, 24.309], [8.492, 10.374, 20.54], [3.323, 2.977, 24.734], [6.825, 6.567, 21.038], [5.154, 5.226, 20.595], [6.82, 1.54, 23.209], [10.37, 6.49, 21.041], [6.55, 6.225, 13.924], [8.574, 4.123, 24.309], [5.012, 10.408, 20.627], [7.831, 0.754, 15.169], [6.887, 2.586, 19.513], [10.322, 1.536, 23.208], [5.072, 5.374, 22.723], [1.934, 1.096, 18.977], [5.605, 4.32, 15.936], [8.248, 6.869, 15.827], [1.499, 3.626, 19.051], [6.781, 2.103, 17.382], [0.561, 4.415, 15.067], [8.277, 10.324, 13.803], [4.308, 8.8, 16.459], [3.814, 2.674, 17.24], [10.34, 8.097, 15.799], [3.418, 7.635, 17.203], [10.484, 7.653, 19.264], [5.1, 1.448, 19.37], [1.578, 1.787, 16.142], [0.339, 2.701, 15.468], [3.263, 9.216, 20.849], [6.022, 8.23, 16.466], [10.293, 0.415, 17.838], [1.669, 6.476, 19.203], [7.412, 8.735, 13.972], [1.628, 10.5, 17.246], [6.992, 7.478, 15.073], [5.422, 3.263, 17.102], [5.427, 3.976, 18.788], [8.621, 3.857, 19.092], [9.159, 9.299, 16.023], [10.318, 3.991, 20.907], [10.484, 6.927, 14.391]]}, "structure_after_r2SCAN": {"cell_angstrom": [10.5, 10.5, 30.0], "elements": "O O O O O Si Si O Si Si Si Si O O O O O O Si O O O Si O Si Si O Si Si O O O O O O Si O O O O Si O O O O Si Si Si O O O Si Si Si O O O O O O O Si O O O Si O O Si Si O O Hf O O O Hf Hf O O O O Hf O O Hf O O Hf O Hf O O O Hf O O O O O Hf Hf O O O O O O O Hf O O O O O O O Hf Hf Hf Hf O O O O O Hf O O Hf Hf O O Hf Hf O O Hf Hf O Hf Hf O O O O O O O V V O V O Sn O O V O O O O O Sn V V O O O O O", "tags": "000111011101001011000011101100111010001100010100101011000010011110001111122112112121112111222211122221122222211211121122211122222212112112111221111111111111111111111111111", "positions_angstrom": [[0.65, 7.372, 8.716], [7.923, 1.244, 8.945], [8.606, 9.774, 5.932], [0.402, 1.885, 13.919], [3.196, -0.08, 10.678], [8.09, 6.638, 10.029], [7.054, 9.508, 6.374], [6.982, 6.463, 11.202], [7.995, 2.843, 9.339], [6.078, 5.87, 12.411], [3.577, 5.791, 7.307], [3.513, 9.404, 13.367], [9.646, 9.429, 8.24], [1.666, 3.479, 5.38], [8.908, 8.019, 10.224], [0.365, 2.667, 7.478], [10.416, 4.772, 12.489], [2.442, 6.251, 11.027], [6.63, 6.561, 7.11], [2.725, 1.775, 7.001], [2.504, 6.864, 6.708], [7.392, 6.573, 8.554], [0.955, 0.565, 13.131], [1.044, 1.03, 11.585], [5.287, 3.348, 11.072], [6.426, 0.661, 8.682], [5.675, 0.234, 10.027], [10.145, 4.377, 10.893], [10.016, 9.482, 6.671], [9.395, 3.806, 5.607], [9.189, 3.104, 10.442], [9.277, 5.551, 10.198], [4.796, 9.953, 12.534], [0.58, 0.2, 6.488], [7.941, 0.44, 12.481], [1.262, 1.297, 7.491], [8.175, 3.65, 7.92], [7.003, 2.709, 5.681], [6.491, 3.201, 9.964], [3.885, 3.999, 10.557], [0.353, 3.848, 6.331], [1.536, 0.612, 8.92], [5.041, 6.431, 7.399], [4.802, 1.939, 11.695], [3.737, 4.37, 6.561], [3.037, 6.668, 12.446], [5.783, 1.675, 5.99], [3.136, 2.977, 5.996], [5.896, 4.279, 12.238], [4.432, 2.27, 5.263], [8.986, 1.277, 19.087], [7.929, 3.869, 6.334], [2.584, 4.894, 10.177], [1.622, 0.076, 10.407], [6.676, 9.743, 7.947], [6.801, 7.912, 6.205], [5.627, 1.62, 7.625], [6.175, 0.134, 5.548], [2.66, 8.218, 12.69], [0.434, 5.36, 6.948], [0.163, 8.031, 6.255], [10.231, 8.507, 9.433], [0.731, 9.235, 10.47], [4.638, 6.583, 12.422], [3.859, 6.386, 20.98], [0.928, 6.899, 7.161], [2.892, 5.455, 8.738], [7.207, 5.324, 6.223], [4.637, 0.406, 11.228], [0.74, 5.399, 13.786], [1.142, 4.139, 10.269], [2.328, 5.645, 13.484], [10.706, 2.54, 19.333], [2.058, -0.005, 22.632], [10.803, 8.1, 24.642], [7.278, 9.088, 20.824], [7.207, 7.811, 19.268], [3.806, 1.412, 23.116], [8.332, 9.421, 18.536], [4.041, 10.174, 16.859], [7.307, 0.042, 24.587], [10.33, 9.951, 13.436], [10.804, 6.66, 23.119], [1.58, 8.992, 15.735], [2.446, 0.109, 13.633], [9.049, 5.15, 20.516], [5.554, 7.775, 22.829], [9.884, 2.327, 16.509], [2.047, 10.257, 20.504], [7.359, 1.128, 21.012], [5.555, 9.248, 24.217], [9.066, 5.246, 22.633], [3.805, 0.042, 24.589], [9.052, 7.772, 22.831], [8.847, 0.377, 17.073], [7.292, 3.932, 20.842], [10.873, 1.153, 20.877], [7.301, 8.101, 24.645], [5.555, 2.526, 22.825], [7.306, 5.291, 24.588], [5.555, 3.998, 24.216], [3.815, 2.412, 19.161], [4.22, 8.694, 14.661], [10.808, 5.291, 24.592], [3.805, 5.293, 24.59], [3.806, 8.102, 24.643], [9.066, -0.005, 22.633], [2.057, 5.245, 22.633], [10.807, 0.04, 24.59], [2.084, 4.928, 20.529], [10.84, 7.184, 17.176], [9.056, 2.523, 22.83], [3.93, 3.9, 20.545], [10.665, 9.113, 20.423], [3.702, 1.147, 20.984], [2.054, 7.773, 22.832], [9.043, 6.753, 19.151], [3.836, 7.633, 19.302], [3.804, 6.662, 23.118], [7.303, 6.662, 23.119], [2.056, 9.248, 24.218], [5.467, 8.977, 18.954], [5.59, 6.489, 19.028], [2.097, 8.906, 18.768], [5.56, -0.001, 22.632], [10.807, 2.851, 24.64], [9.056, 9.246, 24.218], [7.304, 2.852, 24.642], [2.058, 2.523, 22.828], [2.058, 3.997, 24.217], [8.95, 10.256, 20.463], [3.808, 2.851, 24.642], [7.288, 6.445, 20.95], [5.617, 5.102, 20.499], [7.304, 1.413, 23.117], [10.85, 6.379, 20.948], [6.699, 6.123, 13.883], [9.059, 3.997, 24.217], [5.475, 10.288, 20.544], [8.174, 0.631, 15.115], [7.351, 2.475, 19.43], [10.807, 1.41, 23.116], [5.556, 5.248, 22.631], [2.416, 0.946, 18.87], [6.062, 4.137, 15.828], [8.541, 6.676, 15.724], [1.961, 3.486, 18.986], [7.219, 1.951, 17.314], [0.734, 4.349, 15.042], [8.554, 10.197, 13.734], [4.656, 8.671, 16.334], [4.254, 2.542, 17.152], [10.678, 7.989, 15.717], [3.825, 7.5, 17.131], [10.959, 7.532, 19.17], [5.566, 1.326, 19.293], [1.927, 1.737, 16.087], [0.642, 2.632, 15.464], [3.717, 9.095, 20.762], [6.375, 8.173, 16.333], [10.71, 0.24, 17.744], [2.133, 6.343, 19.107], [7.742, 8.585, 13.872], [2.034, 10.4, 17.139], [7.305, 7.345, 14.984], [5.866, 3.111, 17.016], [5.882, 3.853, 18.695], [9.075, 3.756, 19.015], [9.462, 9.138, 15.97], [10.777, 3.886, 20.821], [10.703, 6.859, 14.289]]}, "run_times": ["melt and quench of 2 cells with the learned potential PET-MAD, 64 runs (171 atoms): 2,137 to 6,844 s each on 4 vCPUs (AMD EPYC, Intel Xeon).", "r²SCAN relaxation, 128 runs (171 atoms): 112 to 1,856 s each on 16 vCPUs (AMD EPYC, Intel Xeon).", "HSE06 single point, 4 runs (171 atoms): 634 to 1,281 s each on 16 vCPUs (AMD EPYC, Intel Xeon)."]}